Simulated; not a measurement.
{"title": "an adsorbed WCl taking Cl from the terrace, and leaving as WCl₂, on W(110) with 1 Cl on the cell's terrace", "sort": "a metal adatom's uptake of a ligand, and its desorption", "process": "chemical etching, by neutral molecules or atoms in a vacuum, with no ions, light or solvent", "equation": "*WCl + *Cl → WCl₂(g)", "notation": "A star marks an atom or group that is bound to the metal, and (g) one molecule in the gas. The adatom is written with every ligand that touches it, whether or not that also touches the terrace.", "surface": "W(110), with one W adatom as *WCl, and 1 further Cl on the terrace in each cell (0.9 per nm²). A learned potential relaxed 240 arrangements, and DFT 3 of the lowest that have just those ligands on the adatom, a further Cl near it and a whole terrace. The lowest that kept those ligands and the terrace in DFT is used, and another form may be lower.", "series": [{"series": "A metal's adatom takes a ligand from the terrace and desorbs (the element that it takes: Cl; the atoms of that element that it already has: 1; its other ligands, which are O atoms: 0; the atoms of that element on the cell's terrace: 1)", "what_changes": "the metal and its face", "here": "W on W(110)"}, {"series": "A metal's adatom takes a ligand from the terrace and desorbs (the metal and its face: W on W(110); the atoms of that element that it already has: 1; its other ligands, which are O atoms: 0; the atoms of that element on the cell's terrace: 1)", "what_changes": "the element that it takes", "here": "Cl"}, {"series": "A metal's adatom takes a ligand from the terrace and desorbs (the metal and its face: W on W(110); the element that it takes: Cl; its other ligands, which are O atoms: 0; the atoms of that element on the cell's terrace: 1)", "what_changes": "the atoms of that element that it already has", "here": 1}, {"series": "A metal's adatom takes a ligand from the terrace and desorbs (the metal and its face: W on W(110); the element that it takes: Cl; the atoms of that element that it already has: 1; the atoms of that element on the cell's terrace: 1)", "what_changes": "its other ligands, which are O atoms", "here": 0}, {"series": "A metal's adatom takes a ligand from the terrace and desorbs (the metal and its face: W on W(110); the element that it takes: Cl; the atoms of that element that it already has: 1; its other ligands, which are O atoms: 0)", "what_changes": "the atoms of that element on the cell's terrace", "here": 1}], "method": {"slab": "The slab was cut from the bulk crystal, with 4 atomic layers. The lowest 2 are held at the bulk's places. For this record DFT relaxed all but the 32 held atoms of the slab's 67 (W₆₅Cl₂), in a periodic cell of 10.95 by 10.95 Å at 109° (1.13 nm²) that is 22.5 Å high.", "dft": "Plane-wave PAW DFT, with a cutoff of 510 eV (around which the plane waves fade out), a 3×3 mesh of k-points centred on Γ, Gaussian smearing of 0.2 eV and a dipole correction. Each gas is one molecule in a box, at the same cutoff. Structures were converged on r²SCAN+rVV10's own forces, to 0.03 eV/Å unless a doubt says otherwise, by our optimiser, in which a learned potential only chooses the next point. Each energy is then a single point with a search for lower electronic states, magnetic ones included. The values in rev-vdW-DF2 and RPBE are such single points on r²SCAN+rVV10's structures, and not those methods' own minima or saddles. RPBE has no dispersion term, so can put a state that dispersion binds, as it does a large adsorbed molecule, far too high.", "search": "Paths were searched with the potential PET-MAD (PET-MAD-S 1.6, learned from r²SCAN without spin), with D3(BJ) added. From 2 choices of reacting atoms it relaxed 110 poses with the bonds half made, tried to climb from 3 of them to saddles, and drove the bonds from 10 other starts, and found 11 paths, repeats included. The choices were of these sorts: with Cl pulled along the terrace; with Cl pulled off the terrace. 8 of the lowest paths were then tried in DFT. The record gives the lowest, preferring those without side reactions. Each saddle has a negative curvature in DFT, and was followed down on both sides. A lower path, or another reaction altogether, may exist. Beside those counts, a second search from 22 new starts, with another learned potential, offered DFT two further paths. A further search with the first potential set a terrace's Cl down all around the group, and pulled it in from 6 places where it came to rest. That gave no path, or none that looked clearly better, for DFT to follow. The path leaves out a move of over 1 Å on the terrace. So a learned potential tried 259 hops, turns and uptakes, in search of a whole route, with any minima that the terrace's symmetry or an exchange of like atoms relates taken as one. DFT sized 1 route, by a few steps of relaxation at new minima, and across the proposed modes of new saddles.", "zero_point_terms": "They are harmonic, from the vibrations of 10 atoms at and around the reacting bonds, with all the others held.", "warnings": "The optimiser's points go through the program's interface for dynamics, which can warn of a trajectory's energy whenever the search jumps to an unrelated structure. A real change of electronic state at a given structure shows against its single point, and is then listed as a doubt."}, "known_errors": ["This sort of step hasn't been checked against measurements. In a related check of 14 measured bonds of H, O, Cl and I atoms to metals, r²SCAN+rVV10 overbound by a mean 12% (28% in the four with a halogen), where RPBE erred by 5%.", "In 25 such steps whose site and path were searched again, from other seeds and harder, the barrier moved by a mean 0.09 eV (16%). It fell by 0.1 to 0.2 eV in four, and rose by 0.1 to 0.5 eV in six. ", "Energies are electronic ones, extrapolated to no smearing, with no zero-point, thermal or entropy terms and no spin–orbit coupling. They hold for this slab and coverage, and the slab's size wasn't varied for this case.", "The adatom stands for one that a step edge, an ion or earlier etching has supplied, and the cost of making it isn't included. Real metals often etch through a thicker reacted layer, or as dimers and trimers, which weren't calculated."], "doubts": ["The leaving molecule has an open shell, for which semilocal DFT without spin–orbit coupling is less sure. That bears only on the energies to the gas."], "reacting_bonds": {"mechanism_searched": "The adatom binds one more Cl, which may also stay bound to the terrace. The path ends at the adsorbed WCl₂, if that has a minimum, and the desorption is then given only as an energy.", "bonds_to_form": ["W65–Cl67"], "bonds_free_to_break_or_stay": ["W56–Cl67", "W51–Cl67"]}, "outcome": "One saddle was found on the path. The step's largest rise is from the surface before the step to the products apart. The barrier counts from before a move of 2.9 Å to the path's start, whose own saddle wasn't located. At the path's end the new ligand is on 1 terrace atom.", "values": [{"quantity": "barrier", "definition": "The energy of the saddle less that of the surface before the step. The path itself starts 0.45 eV above the latter, and no saddle between those two was converged.", "eV": {"r²SCAN+rVV10": 0.77, "rev-vdW-DF2": 0.67, "RPBE": 0.93}, "agreement": "The slab's 2 methods with dispersion span 0.10 eV, or 13% of r²SCAN+rVV10's value.", "zero_point_term_to_add_eV": {"r²SCAN+rVV10": -0.01}}, {"quantity": "reverse barrier", "definition": "The energy of the saddle less that of the path's end.", "eV": {"r²SCAN+rVV10": 0.74, "rev-vdW-DF2": 0.76, "RPBE": 0.87}, "agreement": "The slab's 2 methods with dispersion span 0.02 eV, or 3% of r²SCAN+rVV10's value.", "zero_point_term_to_add_eV": {"r²SCAN+rVV10": -0.02}}, {"quantity": "largest rise", "definition": "Each method's own largest rise from one state to a later one, between the reactants and the products, among the states that it calculated. In r²SCAN+rVV10 it's from the surface before the step to the products apart.", "eV": {"r²SCAN+rVV10": 6.97, "rev-vdW-DF2": 7.06, "RPBE": 5.62}, "agreement": "The slab's 2 methods with dispersion span 0.09 eV, or 1% of r²SCAN+rVV10's value.", "zero_point_term_to_add_eV": {"r²SCAN+rVV10": -0.04}}, {"quantity": "reaction energy", "definition": "The energy of the products apart less that of the surface before the step. It's negative where the step releases energy. The surface after was relaxed from this path's end, and may not be in its lowest form.", "eV": {"r²SCAN+rVV10": 6.97, "rev-vdW-DF2": 6.96, "RPBE": 5.62}, "agreement": "The slab's 2 methods with dispersion agree on the sign, and span 0.01 eV, or 0% of r²SCAN+rVV10's value. RPBE, without dispersion, has the same sign as r²SCAN+rVV10.", "zero_point_term_to_add_eV": {"r²SCAN+rVV10": -0.04}}, {"quantity": "reaction energy before anything leaves", "definition": "The energy of the path's end less that of the surface before the step. The path's end may not be the adsorbed product's lowest form.", "eV": {"r²SCAN+rVV10": 0.02, "rev-vdW-DF2": -0.09, "RPBE": 0.06}, "agreement": "The slab's 2 methods with dispersion lie on both sides of zero, and span 0.11 eV.", "zero_point_term_to_add_eV": {"r²SCAN+rVV10": 0.01}}, {"quantity": "desorption energy of what leaves", "definition": "The energy of the products apart less that of the path's end. It includes the surface's relaxation afterwards, and no barrier to it was searched for. The path's end may not be the adsorbed product's lowest form.", "eV": {"r²SCAN+rVV10": 6.95, "rev-vdW-DF2": 7.06, "RPBE": 5.57}, "agreement": "The slab's 2 methods with dispersion agree on the sign, and span 0.11 eV, or 2% of r²SCAN+rVV10's value. RPBE, without dispersion, has the same sign as r²SCAN+rVV10.", "zero_point_term_to_add_eV": {"r²SCAN+rVV10": -0.05}}], "rate_constants": {"about": "log₁₀ of rates in s⁻¹ over one saddle at one site, by harmonic transition-state theory. Each takes its method's energies, and r²SCAN+rVV10's quantum vibrations of the atoms that the zero-point terms cover, with those under 50 cm⁻¹ raised to that. The spread is that of the methods with dispersion. It isn't the whole error, since tunnelling, other paths, anharmonic motion and the other atoms' entropy are left out. None is given where a barrier is too low for the theory, or from a molecule that the method binds by under 3kT. They haven't been checked against measurements, and aren't rates of growth or etching.", "tables": [{"of": "From the surface before the step over the saddle. The products lie above this saddle, so the whole step can be far slower.", "rates": [{"celsius": 25, "log10_per_second": {"r²SCAN+rVV10": -0.4, "rev-vdW-DF2": 1.4, "RPBE": -3.0}, "spread_in_decades": 1.8}, {"celsius": 250, "log10_per_second": {"r²SCAN+rVV10": 5.2, "rev-vdW-DF2": 6.2, "RPBE": 3.6}, "spread_in_decades": 1.0}, {"celsius": 600, "log10_per_second": {"r²SCAN+rVV10": 8.1, "rev-vdW-DF2": 8.7, "RPBE": 7.2}, "spread_in_decades": 0.6}]}, {"of": "Backwards from the path's end over the saddle.", "rates": [{"celsius": 25, "log10_per_second": {"r²SCAN+rVV10": 0.5, "rev-vdW-DF2": 0.3, "RPBE": -1.6}, "spread_in_decades": 0.2}, {"celsius": 250, "log10_per_second": {"r²SCAN+rVV10": 5.9, "rev-vdW-DF2": 5.8, "RPBE": 4.7}, "spread_in_decades": 0.1}, {"celsius": 600, "log10_per_second": {"r²SCAN+rVV10": 8.8, "rev-vdW-DF2": 8.7, "RPBE": 8.1}, "spread_in_decades": 0.1}]}]}, "notes": ["A separate search found no form of the adsorbed product that lies more than 0.05 eV below the path's end in r²SCAN+rVV10."], "states": {"about": "All of these are r²SCAN+rVV10's, unless a key names another method. An atom's number is its place in the cell, and a bonded neighbour is any atom within about 1.3 times the sum of the covalent radii, which at a saddle can be a mere contact. Energies count from the surface before the step, with any arriving gas far away. An imaginary wavenumber is from DFT's curvature along a direction that the optimiser's model gave, so its size is a lower limit. Atoms' moments are Hirshfeld's. Where a molecule has no bound empty level, its LUMO is a state of its box. A d band's centre is taken from 10 eV below the Fermi level to 5 eV above. The dipole is the whole cell's, and is positive where its positive end is on top.", "in_order": [{"state": "the surface before the step", "is": "a minimum", "energy_eV": 0.0, "lengths_Å": {"W65–Cl67": 4.93, "W56–Cl67": 2.58, "W51–Cl67": 2.56}, "bonded_neighbours_Å": {"W51": "Cl67 2.56, 10 W at 2.70 to 3.22", "W56": "Cl67 2.58, 10 W at 2.70 to 3.22", "W65": "Cl66 2.28, W54 2.50, W49 2.50, W50 2.79, W53 2.80", "Cl67": "W55 2.49, W51 2.56, W56 2.58"}, "bader_charges_e": {"W51": 0.09, "W56": 0.09, "W65": 0.36, "Cl67": -0.62}, "work_function_eV": 5.31, "d_band_centres_from_the_fermi_level_eV": {"W51": -0.33, "W56": -0.31, "W65": 0.26}, "dipole_e_Å": -0.15}, {"state": "the path's start", "is": "a minimum", "energy_eV": 0.45, "lengths_Å": {"W65–Cl67": 3.71, "W56–Cl67": 3.92, "W51–Cl67": 2.44}, "other_bonds_since_the_reactants": "W50–Cl67 and W53–Cl66 formed"}, {"state": "the saddle", "is": "a saddle", "energy_eV": 0.77, "lengths_Å": {"W65–Cl67": 2.85, "W56–Cl67": 4.23, "W51–Cl67": 2.65}, "angles_deg": {"W56–Cl67–W65": 132, "W51–Cl67–W65": 123}, "imaginary_wavenumber_per_cm": 65, "bonded_neighbours_Å": {"W51": "Cl67 2.65, 10 W at 2.69 to 3.19", "W56": "10 W at 2.66 to 3.19", "W65": "Cl66 2.36, Cl67 2.85, W54 2.45, W49 2.58, W50 2.73, W53 3.05", "Cl67": "W50 2.62, W51 2.65, W55 2.71, W65 2.85"}, "bader_charges_e": {"W51": 0.08, "W56": -0.04, "W65": 0.3, "Cl67": -0.66}, "work_function_eV": 4.53, "dipole_e_Å": 0.34, "other_bonds_since_the_reactants": "W50–Cl67 and W53–Cl66 formed"}, {"state": "the path's end", "is": "a minimum", "energy_eV": 0.02, "lengths_Å": {"W65–Cl67": 2.34, "W56–Cl67": 5.91, "W51–Cl67": 3.86}, "bonded_neighbours_Å": {"W51": "10 W at 2.67 to 3.16", "W56": "10 W at 2.67 to 3.16", "W65": "Cl66 2.34, Cl67 2.34, W54 2.52, W49 2.53, W50 2.93, W53 2.93", "Cl67": "W65 2.34, W50 2.59"}, "bader_charges_e": {"W51": -0.05, "W56": -0.05, "W65": 0.51, "Cl67": -0.6}, "work_function_eV": 4.63, "dipole_e_Å": 0.28, "other_bonds_since_the_reactants": "W50–Cl67 and W53–Cl66 formed, and W55–Cl67 parted"}, {"state": "the surface after the step", "is": "a minimum", "bonded_neighbours_Å": {"W51": "10 W at 2.68 to 3.16", "W56": "10 W at 2.68 to 3.16"}, "bader_charges_e": {"W51": -0.06, "W56": -0.06}, "work_function_eV": 4.99, "dipole_e_Å": 0.06}, {"state": "the leaving gas", "is": "a molecule of WCl₂", "lengths_Å": {"W65–Cl67": 2.25}, "bonded_neighbours_Å": {"W65": "Cl66 2.25, Cl67 2.25", "Cl67": "W65 2.25"}, "bader_charges_e": {"W65": 1.13, "Cl67": -0.57}, "moments_muB": {"molecule": 4.0, "W65": 3.74, "Cl66": 0.13, "Cl67": 0.13}, "homo_lumo_gap_eV": {"r²SCAN+rVV10": 1.0}}]}, "structures": {"about": "Positions in Å of the reacting groups and the atoms that hold them, with the vacuum along +z. The minima and saddles are r²SCAN+rVV10's. The slab is periodic in its plane, so two bonded atoms may be printed a cell apart.", "the path's start": "W49 3.64 5.15 12.64; W50 2.75 7.71 12.78; W51 1.75 10.36 12.68; W53 6.42 5.14 12.83; W54 5.52 7.73 12.64; W55 4.58 10.31 12.69; W56 7.31 2.57 12.62; W65 4.76 6.29 14.50; Cl66 6.60 5.03 15.42; Cl67 3.03 9.58 14.61", "the saddle": "W49 3.64 5.18 12.69; W50 2.70 7.68 12.69; W51 1.79 10.31 12.70; W53 6.38 5.16 12.79; W54 5.55 7.77 12.60; W55 4.58 10.33 12.68; W56 7.29 2.59 12.63; W65 4.47 6.76 14.55; Cl66 6.09 5.27 15.40; Cl67 3.13 9.27 14.72", "the path's end": "W49 3.64 5.15 12.67; W50 2.72 7.76 12.75; W51 1.83 10.33 12.63; W53 6.41 5.15 12.75; W54 5.49 7.76 12.67; W55 4.56 10.34 12.64; W56 7.30 2.58 12.63; W65 4.56 6.45 14.62; Cl66 6.38 5.17 15.35; Cl67 2.74 7.74 15.34"}, "run_times": ["search for an adatom's site with the learned potential PET-MAD and D3(BJ), 2 runs (67 atoms): 224 to 438 s each on 16 vCPUs (AMD EPYC, Intel Xeon).", "r²SCAN+rVV10 relaxation, with the learned potential PET-MAD choosing the steps, 8 runs (64 to 67 atoms): 104 to 402 s each on 16 vCPUs (AMD EPYC, Intel Xeon).", "r²SCAN+rVV10 single point, with a search for lower electronic states, 11 runs (64 to 67 atoms): 440 to 913 s each on 16 vCPUs (AMD EPYC, Intel Xeon).", "r²SCAN+rVV10 relaxations of a molecule in the DFT code, from several shapes and spins (3 atoms): 1,787 s on 8 vCPUs (AMD EPYC).", "search for the step's paths with the learned potential PET-MAD and D3(BJ) (67 atoms): 1,743 s on 16 vCPUs (AMD EPYC).", "starts for a second search with the learned potential PET-MAD and D3(BJ) (67 atoms): 328 s on 8 vCPUs (AMD EPYC).", "searches for saddles and their ends with a learned potential, and not DFT, 6 runs (67 atoms): 66 to 142 s each on one shared H100.", "single points on a second search's paths with the learned potential PET-MAD and D3(BJ) (67 atoms): 65 s on 4 vCPUs (AMD EPYC).", "r²SCAN+rVV10 search for saddles and their ends in the DFT code, with the learned potential PET-MAD choosing the steps (67 atoms): 2,711 s on 16 vCPUs (AMD EPYC).", "r²SCAN+rVV10 relaxation of a molecule in the DFT code, with the learned potential PET-MAD choosing the steps, 2 runs (3 atoms): 76 to 150 s each on 8 vCPUs (Intel Xeon).", "r²SCAN+rVV10 single point of a molecule in the DFT code, with a search for lower electronic states, 2 runs (3 atoms): 43 to 46 s each on 8 vCPUs (Intel Xeon).", "rev-vdW-DF2 single point of a molecule in the DFT code, with a search for lower electronic states (3 atoms): 27 s on 8 vCPUs (Intel Xeon).", "RPBE single point of a molecule in the DFT code, with a search for lower electronic states (3 atoms): 17 s on 8 vCPUs (Intel Xeon).", "rev-vdW-DF2 single point, with a search for lower electronic states, 2 runs (67 atoms): 203 to 414 s each on 16 vCPUs (AMD EPYC).", "RPBE single point, with a search for lower electronic states, 2 runs (67 atoms): 249 to 383 s each on 16 vCPUs (AMD EPYC).", "rev-vdW-DF2 single points on 3 structures in the DFT code, with a search for lower electronic states (67 atoms): 682 s on 16 vCPUs (AMD EPYC).", "RPBE single points on 3 structures in the DFT code, with a search for lower electronic states (67 atoms): 1,173 s on 16 vCPUs (AMD EPYC).", "r²SCAN+rVV10 force constants by finite differences in the DFT code, 4 runs (64 to 67 atoms): 1,344 to 2,144 s each on 16 vCPUs (AMD EPYC).", "r²SCAN+rVV10 force constants by finite differences in the DFT code (3 atoms): 167 s on 8 vCPUs (AMD EPYC).", "search for paths from an adatom's other sides with the learned potential PET-MAD and D3(BJ) (67 atoms): 720 s on 16 vCPUs (AMD EPYC).", "relaxations with a learned potential, and not DFT (67 atoms): 1 s on one shared H100.", "r²SCAN+rVV10 rough relaxation of a proposed saddle across its mode in the DFT code, with the learned potential PET-MAD choosing the steps, 2 runs (67 atoms): 125 to 134 s each on 16 vCPUs (AMD EPYC 9755).", "r²SCAN+rVV10 rough relaxation of a proposed minimum in the DFT code, with the learned potential PET-MAD choosing the steps (67 atoms): 72 s on 16 vCPUs (AMD EPYC)."]}